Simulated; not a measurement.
{"formula": "Ca3Ta2O8", "space_group": "I4_1/a", "property": "Raman spectrum", "method": {"name": "harmonic modes at Γ, from force constants, Born charges and Raman tensors by perturbation theory in r²SCAN, with Placzek's formula for a powder's areas at 532 nm and 300 K, off resonance", "program": "The DFT code, with our own scripts for the modes, their symmetries and their areas", "known_error": "In our tests on 40 insulators, half of 110 measured Raman lines were met within 1.4%, and nine in ten within 7%; the line of largest area was the one that is measured strongest in 8 of 10 crystals (whose spectra we took from memory), and no efficiency was set against a measured one."}, "notes": ["Strongest means of largest area. Widths aren't calculated, and a narrow line may stand taller.", "Only a few kinds of bond are examined in naming a mode's motion, so it may also stretch others.", "The values leave out spin–orbit coupling.", "The remaining notes are on the crystal's structure and ground state.", "In a wide-gap oxide of Ti, V, Nb, Ta, Mo or W, the gap in r²SCAN is typically 0 to 15% below the measured edge of absorption, by our tests."], "caution": "The crystal's structure or ground state is in some doubt; see the notes after the results.", "values": {"lines_allowed_by_symmetry": 58, "strongest_line_cm-1": 804, "strongest_line_percent_of_area": 21, "strongest_line_efficiency_1e-9_per_cm_per_sr": 150, "total_efficiency_1e-9_per_cm_per_sr": 740, "lines": [{"frequency_cm-1": 97, "symmetry": "Eg", "area_percent_of_strongest": 1, "kinetic_energy_and_motion": "Ta 78%"}, {"frequency_cm-1": 100, "symmetry": "Bg", "area_percent_of_strongest": 5, "kinetic_energy_and_motion": "Ta 65%, Ca 27%"}, {"frequency_cm-1": 108, "symmetry": "Ag", "area_percent_of_strongest": 8, "kinetic_energy_and_motion": "Ta 78%"}, {"frequency_cm-1": 113, "symmetry": "Bg", "area_percent_of_strongest": 2, "kinetic_energy_and_motion": "Ta 65%, Ca 25%"}, {"frequency_cm-1": 117, "symmetry": "Eg", "area_percent_of_strongest": 7, "kinetic_energy_and_motion": "Ta 56%, Ca 28%, O 16%"}, {"frequency_cm-1": 127, "symmetry": "Ag", "area_percent_of_strongest": 3, "kinetic_energy_and_motion": "Ta 74%"}, {"frequency_cm-1": 133, "symmetry": "Ag", "area_percent_of_strongest": 18, "kinetic_energy_and_motion": "Ta 44%, Ca 43%"}, {"frequency_cm-1": 140, "symmetry": "Eg", "area_percent_of_strongest": 3, "kinetic_energy_and_motion": "Ca 48%, O 28%, Ta 24%"}, {"frequency_cm-1": 141, "symmetry": "Bg", "area_percent_of_strongest": "<1", "kinetic_energy_and_motion": "Ta 42%, Ca 40%, O 18%"}, {"frequency_cm-1": 144, "symmetry": "Bg", "area_percent_of_strongest": 3, "kinetic_energy_and_motion": "Ca 43%, O 37%, Ta 20%"}, {"frequency_cm-1": 154, "symmetry": "Eg", "area_percent_of_strongest": 6, "kinetic_energy_and_motion": "Ca 72%, O 23%"}, {"frequency_cm-1": 164, "symmetry": "Bg", "area_percent_of_strongest": 11, "kinetic_energy_and_motion": "Ca 80%"}, {"frequency_cm-1": 167, "symmetry": "Ag", "area_percent_of_strongest": 4, "kinetic_energy_and_motion": "Ca 47%, O 44%"}, {"frequency_cm-1": 178, "symmetry": "Eg", "area_percent_of_strongest": 5, "kinetic_energy_and_motion": "Ca 51%, O 29%, Ta 20%"}, {"frequency_cm-1": 185, "symmetry": "Ag", "area_percent_of_strongest": 8, "kinetic_energy_and_motion": "O 40%, Ta 30%, Ca 30%"}, {"frequency_cm-1": 187, "symmetry": "Eg", "area_percent_of_strongest": 10, "kinetic_energy_and_motion": "Ta 46%, Ca 33%, O 21%"}, {"frequency_cm-1": 197, "symmetry": "Bg", "area_percent_of_strongest": 8, "kinetic_energy_and_motion": "Ca 42%, Ta 31%, O 28%"}, {"frequency_cm-1": 204, "symmetry": "Ag", "area_percent_of_strongest": 5, "kinetic_energy_and_motion": "O 73%, Ca 18%"}, {"frequency_cm-1": 216, "symmetry": "Bg", "area_percent_of_strongest": 6, "kinetic_energy_and_motion": "O 53%, Ca 41%"}, {"frequency_cm-1": 218, "symmetry": "Ag", "area_percent_of_strongest": 11, "kinetic_energy_and_motion": "O 70%, Ca 22%"}, {"frequency_cm-1": 220, "symmetry": "Eg", "area_percent_of_strongest": 2, "kinetic_energy_and_motion": "O 45%, Ca 42%"}, {"frequency_cm-1": 230, "symmetry": "Eg", "area_percent_of_strongest": 6, "kinetic_energy_and_motion": "O 56%, Ca 35%"}, {"frequency_cm-1": 233, "symmetry": "Bg", "area_percent_of_strongest": 2, "kinetic_energy_and_motion": "Ca 46%, O 45%"}, {"frequency_cm-1": 243, "symmetry": "Ag", "area_percent_of_strongest": 3, "kinetic_energy_and_motion": "Ca 61%, O 37%"}, {"frequency_cm-1": 260, "symmetry": "Eg", "area_percent_of_strongest": 16, "kinetic_energy_and_motion": "Ca 53%, O 44%"}, {"frequency_cm-1": 278, "symmetry": "Eg", "area_percent_of_strongest": 10, "kinetic_energy_and_motion": "O 63%, Ca 27%"}, {"frequency_cm-1": 278, "symmetry": "Bg", "area_percent_of_strongest": 14, "kinetic_energy_and_motion": "O 60%, Ca 28%"}, {"frequency_cm-1": 313, "symmetry": "Eg", "area_percent_of_strongest": 18, "kinetic_energy_and_motion": "O 68%, Ca 26%"}, {"frequency_cm-1": 314, "symmetry": "Ag", "area_percent_of_strongest": 14, "kinetic_energy_and_motion": "O 83%"}, {"frequency_cm-1": 322, "symmetry": "Bg", "area_percent_of_strongest": 16, "kinetic_energy_and_motion": "O 79%"}, {"frequency_cm-1": 328, "symmetry": "Bg", "area_percent_of_strongest": 4, "kinetic_energy_and_motion": "O 57%, Ca 34%"}, {"frequency_cm-1": 341, "symmetry": "Eg", "area_percent_of_strongest": 19, "kinetic_energy_and_motion": "O 74%, Ca 21%"}, {"frequency_cm-1": 345, "symmetry": "Bg", "area_percent_of_strongest": 1, "kinetic_energy_and_motion": "O 80%, Ca 19%"}, {"frequency_cm-1": 345, "symmetry": "Ag", "area_percent_of_strongest": "<1", "kinetic_energy_and_motion": "O 68%, Ca 27%"}, {"frequency_cm-1": 358, "symmetry": "Eg", "area_percent_of_strongest": 13, "kinetic_energy_and_motion": "O 73%, Ca 22%"}, {"frequency_cm-1": 371, "symmetry": "Bg", "area_percent_of_strongest": "<1", "kinetic_energy_and_motion": "O 62%, Ca 35%"}, {"frequency_cm-1": 386, "symmetry": "Ag", "area_percent_of_strongest": 2, "kinetic_energy_and_motion": "O 82%"}, {"frequency_cm-1": 402, "symmetry": "Eg", "area_percent_of_strongest": 10, "kinetic_energy_and_motion": "O 88%"}, {"frequency_cm-1": 407, "symmetry": "Ag", "area_percent_of_strongest": 12, "kinetic_energy_and_motion": "O 93%; stretches Ta–O"}, {"frequency_cm-1": 413, "symmetry": "Bg", "area_percent_of_strongest": 7, "kinetic_energy_and_motion": "O 77%, Ca 17%"}, {"frequency_cm-1": 438, "symmetry": "Bg", "area_percent_of_strongest": 4, "kinetic_energy_and_motion": "O 90%"}, {"frequency_cm-1": 443, "symmetry": "Ag", "area_percent_of_strongest": 8, "kinetic_energy_and_motion": "O 96%"}, {"frequency_cm-1": 459, "symmetry": "Ag", "area_percent_of_strongest": 3, "kinetic_energy_and_motion": "O 94%"}, {"frequency_cm-1": 461, "symmetry": "Bg", "area_percent_of_strongest": 3, "kinetic_energy_and_motion": "O 95%; stretches Ta–O"}, {"frequency_cm-1": 462, "symmetry": "Eg", "area_percent_of_strongest": 4, "kinetic_energy_and_motion": "O 93%; stretches Ta–O"}, {"frequency_cm-1": 475, "symmetry": "Eg", "area_percent_of_strongest": 3, "kinetic_energy_and_motion": "O 86%"}, {"frequency_cm-1": 597, "symmetry": "Ag", "area_percent_of_strongest": 29, "kinetic_energy_and_motion": "O 97%; stretches Ta–O"}, {"frequency_cm-1": 603, "symmetry": "Eg", "area_percent_of_strongest": 7, "kinetic_energy_and_motion": "O 95%; stretches Ta–O"}, {"frequency_cm-1": 607, "symmetry": "Bg", "area_percent_of_strongest": "<1", "kinetic_energy_and_motion": "O 97%; stretches Ta–O"}, {"frequency_cm-1": 616, "symmetry": "Bg", "area_percent_of_strongest": 7, "kinetic_energy_and_motion": "O 96%; stretches Ta–O"}, {"frequency_cm-1": 631, "symmetry": "Eg", "area_percent_of_strongest": 4, "kinetic_energy_and_motion": "O 96%; stretches Ta–O"}, {"frequency_cm-1": 642, "symmetry": "Ag", "area_percent_of_strongest": 2, "kinetic_energy_and_motion": "O 96%; stretches Ta–O"}, {"frequency_cm-1": 657, "symmetry": "Ag", "area_percent_of_strongest": "<1", "kinetic_energy_and_motion": "O 97%; stretches Ta–O"}, {"frequency_cm-1": 710, "symmetry": "Eg", "area_percent_of_strongest": 8, "kinetic_energy_and_motion": "O 93%; stretches Ta–O"}, {"frequency_cm-1": 711, "symmetry": "Bg", "area_percent_of_strongest": 3, "kinetic_energy_and_motion": "O 95%; stretches Ta–O"}, {"frequency_cm-1": 804, "symmetry": "Ag", "area_percent_of_strongest": 100, "kinetic_energy_and_motion": "O 96%; stretches Ta–O"}, {"frequency_cm-1": 831, "symmetry": "Eg", "area_percent_of_strongest": "<1", "kinetic_energy_and_motion": "O 96%; stretches Ta–O"}, {"frequency_cm-1": 840, "symmetry": "Bg", "area_percent_of_strongest": "<1", "kinetic_energy_and_motion": "O 98%; stretches Ta–O"}], "optical_modes_by_where_symmetry_allows_them": {"Raman": "18Ag + 20Bg + 20Eg", "infrared": "19Au + 19Eu", "neither Raman nor infrared": "18Bu"}, "mean_electronic_permittivity": 3.88}, "structure": {"origin_choice": 2, "cell": {"a": 11.668, "c": 10.036}, "sites": [["Ca", "4a", 0, 0.25, 0.125], ["Ca", "4b", 0, 0.25, 0.625], ["Ca", "16f", 0.128, 0.0488, 0.4001], ["Ta", "16f", 0.0806, 0.0565, 0.8742], ["O", "16f", 0.0397, 0.4019, 0.0099], ["O", "16f", 0.0393, 0.4375, 0.7452], ["O", "16f", 0.0546, 0.3869, 0.4437], ["O", "16f", 0.187, 0.4616, 0.2295]], "relaxed_in": "r²SCAN", "starting_structure": "a calculated one from the Materials Project"}, "ground_state": {"method": "r²SCAN", "program": "dft", "energy_above_hull_meV_per_atom": 25, "magnetic_order": "none"}, "notes_on_the_results": {"notes": ["In the vibration at 804 cm⁻¹, with the largest move of an atom taken as 0.1 Å, the first-order changes of length include 0.00 to +0.11 Å for Ta–O (1.88 to 2.20 Å long, and changing most at 1.88) and −0.09 to −0.01 Å for Ca–O (2.17 to 2.58 Å long, and changing most at 2.30).", "For the three strongest lines, the sites with at least 15% of the kinetic energy are: O3 (55%) and O2 (38%) in the Ag line at 804 cm⁻¹; O4 (76%) and O1 (16%) in the Ag line at 597 cm⁻¹; O2 (21%), O4 (20%), Ca3 (20%), O3 (17%) and O1 (16%) in the Eg line at 341 cm⁻¹. An element's sites are numbered in the structure's order.", "A separate calculation of its harmonic spectrum, by frozen waves, found no imaginary mode at its own wavevectors.", "The remaining notes are on the crystal's structure and ground state.", "Learned potentials relaxed some other structures of this formula and put them higher, and DFT didn't calculate them, so one may still be lower."]}, "run_times": {"this_property": ["r²SCAN DFPT Γ-point phonons, permittivity and Born charges with their ground state (52 atoms, 3×3×3 k-mesh, further k-points of its own for the field's response): 2.5 min on 16 vCPUs (AMD EPYC).", "r²SCAN DFPT Raman tensors and χ⁽²⁾ with their ground state (52 atoms, 2×2×2 k-mesh, further k-points of its own for the field's response): 1.7 min on 16 vCPUs (Intel Xeon).", "Together these used 68 vCPU-minutes."]}}